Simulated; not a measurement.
{"formula": "Ti5Ta", "space_group": "Cm", "property": "plasma frequency and Fermi velocity", "method": {"name": "r²SCAN", "program": "The DFT code and BoltzTraP2 26.3.1", "known_error": "In our tests on 28 metals, its plasma frequencies missed the measured ones by 13% in the median and were mostly too high, most of all in the magnets Fe and FeSn, at 1.7 and 2.6 times the measured."}, "notes": ["BoltzTraP2 interpolated the bands from 2016 irreducible k-points. The sums over the Fermi surface are at 300 K, without spin–orbit coupling. The plasma frequency is Drude's, unscreened. All electrons are taken to have one mean free path λ, which isn't calculated. Correlations that make electrons heavier are left out.", "These are the figures of the magnetic order that is given, and can change much with that order."], "caution": "The crystal's structure or ground state is in some doubt; see the notes after the results.", "values": {"plasma_frequency_eV": 2.37, "rms_fermi_velocity_1e5_m_per_s": 1.92, "resistivity_times_mean_free_path_1e-16_ohm_m2": 18.3, "lowest_plasma_frequency_eV": 2.08, "highest_plasma_frequency_eV": 2.58, "resistivity_times_mean_free_path_along_best_axis_1e-16_ohm_m2": 16.1, "resistivity_times_mean_free_path_along_worst_axis_1e-16_ohm_m2": 22.0}, "structure": {"cell": {"a": 10.861, "b": 2.789, "c": 8.044, "beta": 120.72}, "sites": [["Ti", "2a", 0, 0, 0], ["Ti", "2a", 0.0024, 0, 0.3388], ["Ti", "2a", 0.2518, 0, 0.9959], ["Ti", "2a", 0.4905, 0, 0.6623], ["Ti", "2a", 0.7455, 0, 0.665], ["Ta", "2a", 0.7454, 0, 0.3259]], "relaxed_in": "r²SCAN", "starting_structure": "a calculated one from the Alexandria database"}, "ground_state": {"method": "r²SCAN", "program": "dft", "energy_above_hull_meV_per_atom": 55, "magnetic_order": "antiferromagnetic"}, "notes_on_the_results": {"notes": ["The plasma frequency is 2.58 eV along b, 2.42 at 22° from [101] and 2.08 at 2° from [10−1], with a root mean square of 2.37. On their own k-mesh, these sums have 1.02 states per eV and atom at the Fermi level.", "The resistivity times λ is 16.1 × 10⁻¹⁶ Ω m² along b, 17.8 at 9° from [101] and 22.0 at 10° from [10−1], with a harmonic mean of 18.3.", "The remaining notes are on the crystal's structure and ground state.", "DFT often gives a metal weak moments that the real one lacks, so this one's may not be real."]}, "run_times": {"this_property": ["r²SCAN single point with band energies, 10 runs (12 atoms, 432 k-points, spin-polarised): from 34 s (bands at 105 k-points) to 2.1 min (bands at 672 k-points) on 16 vCPUs (AMD EPYC), summing to 14 min.", "BoltzTraP2, band interpolation and Boltzmann transport, 4 runs (12 atoms, 22 bands): from 5 s (105 irreducible k-points) to 22 s (2,016 irreducible k-points) on 4 vCPUs (Intel Xeon), summing to 39 s.", "Together these used 3.9 vCPU-hours."]}}